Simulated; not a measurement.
{"formula": "MgZn2Te3", "space_group": "Cc", "property": "Seebeck coefficient against doping and temperature", "of": {"carriers": "holes"}, "method": {"name": "Boltzmann equation at a constant relaxation time, on r²SCAN's bands with spin–orbit coupling and without rVV10", "program": "The DFT code and BoltzTraP2 26.3.1"}, "notes": ["BoltzTraP2 interpolated the bands from 212 k-points that symmetry leaves distinct, and misses further points near the edges by about 1 meV.", "Each mass is that of one parabolic band with as many holes and the same conductivity or Seebeck coefficient.", "The values without an axis are for grains of all orientations side by side. In so low a symmetry the axes are the conductivity's principal ones, which are found anew at each doping and temperature.", "While one sign of carrier conducts, the coefficient depends on how the relaxation time changes with energy, and not on its length. The second set of values has scattering in proportion to the density of states, which in doped crystals missed measurements by more, nearly always falling short, and sometimes had the wrong sign.", "The highest power factor is sought among the dopings of 10¹⁷ to 10²¹ per cm³ that give the coefficient the carriers' own sign, and leave the Fermi level within 0.5 eV of the gap.", "Doping only moves the Fermi level in the static crystal's bands, which is crude at 10²¹ per cm³. Phonon drag and polarons are left out, and whether the crystal can be so doped or so heated isn't calculated.", "The remaining notes are on the crystal's structure and ground state.", "The gap in r²SCAN+rVV10 is typically 20 to 30% too narrow, by our tests.", "With spin–orbit coupling a gap in r²SCAN+rVV10 is usually too narrow, so it needn't be nearer the real one than the gap without."], "caution": "Some of these results are doubtful; see the notes after them.", "structure": {"cell": {"a": 7.594, "b": 13.187, "c": 7.57, "beta": 109.24}, "sites": [["Mg", "4a", 0, 0.0854, 0], ["Zn", "4a", 0.0005, 0.2537, 0.4993], ["Zn", "4a", 0.0011, 0.417, -0.0005], ["Te", "4a", 0.3681, 0.4094, 0.1139], ["Te", "4a", 0.3702, 0.2424, 0.6284], ["Te", "4a", 0.3875, 0.082, 0.1295]], "relaxed_in": "r²SCAN+rVV10", "starting_structure": "a calculated one from the Alexandria database"}, "values": {"net_doping_per_cm3": [1e+18, 1e+19, 1e+20, 1e+21], "seebeck_coefficient_microvolt_per_K": {"300 K": [484, 290, 120, 35], "600 K": [581, 384, 197, 66], "900 K": [639, 441, 249, 93]}, "seebeck_coefficient_with_scattering_by_density_of_states_microvolt_per_K": {"300 K": [416, 228, 79, 14], "600 K": [518, 322, 142, 26], "900 K": [574, 376, 187, 41]}, "seebeck_coefficient_by_axis_microvolt_per_K": {"best conducting": {"300 K": [474, 282, 117, 36], "600 K": [576, 380, 195, 66], "900 K": [636, 439, 248, 94]}, "second": {"300 K": [489, 293, 121, 35], "600 K": [582, 385, 197, 68], "900 K": [642, 444, 252, 96]}, "third": {"300 K": [492, 296, 122, 34], "600 K": [585, 387, 199, 64], "900 K": [638, 440, 248, 90]}}, "conductivity_over_relaxation_time_1e18_per_ohm_m_s": {"300 K": [0.046, 0.46, 4.4, 36], "600 K": [0.043, 0.43, 4.2, 35], "900 K": [0.04, 0.4, 3.9, 33]}, "conductivity_over_relaxation_time_by_axis_1e18_per_ohm_m_s": {"best conducting": {"300 K": [0.052, 0.51, 4.7, 37], "600 K": [0.046, 0.46, 4.4, 36], "900 K": [0.043, 0.42, 4.1, 35]}, "second": {"300 K": [0.043, 0.44, 4.3, 35], "600 K": [0.042, 0.42, 4.1, 34], "900 K": [0.039, 0.39, 3.8, 33]}, "third": {"300 K": [0.042, 0.42, 4.3, 34], "600 K": [0.041, 0.41, 4.1, 33], "900 K": [0.039, 0.39, 3.8, 31]}}, "fermi_level_below_the_valence_band_top_eV": {"300 K": [-0.07, -0.01, 0.08, 0.33], "600 K": [-0.21, -0.09, 0.05, 0.32], "900 K": [-0.37, -0.19, 0.0, 0.3]}, "conductivity_mass_in_electron_masses": {"300 K": [0.61, 0.62, 0.64, 0.79], "600 K": [0.65, 0.66, 0.67, 0.81], "900 K": [0.7, 0.7, 0.72, 0.85]}, "seebeck_mass_in_electron_masses": {"300 K": [0.93, 0.94, 0.97, 1.2], "600 K": [0.98, 0.99, 1.0, 1.1], "900 K": [1.0, 1.0, 1.0, 1.1]}, "highest_power_factor_over_relaxation_time_1e10_W_per_m_K2_s": {"300 K": 6.4, "600 K": 18, "900 K": 32}, "doping_at_that_power_factor_per_cm3": {"300 K": 9e+19, "600 K": 3e+20, "900 K": 5e+20}, "seebeck_coefficient_at_that_power_factor_microvolt_per_K": {"300 K": 127, "600 K": 129, "900 K": 138}, "gap_of_these_bands_eV": 1.95}, "ground_state": {"method": "r²SCAN+rVV10", "program": "dft", "energy_above_hull_meV_per_atom": 15, "magnetic_order": "none"}, "notes_on_the_results": {"notes": ["The bands have a gap of 1.95 eV, against a gap of 2.21 eV without spin–orbit coupling.", "Within 0.3 eV of their top, the valence bands have maxima at Γ (one valley, shared by 2 bands)."], "on_the_method": {"known_error": "In our only tests with gaps over 1 eV in r²SCAN, on three oxides and TiCoSb, whose gaps reach 2.2 eV, it fell short of all 14 measured coefficients, typically by a third."}}, "run_times": {"this_property": ["r²SCAN single point, 2 runs (12 atoms): 14 s (3×3×3 k-mesh) and 23 s (5×5×5 k-mesh) on 4 vCPUs.", "r²SCAN single point with band energies, 2 runs (12 atoms, 3×3×3 k-mesh): 13 s (bands at 5 k-points) and 28 s (bands at 68 k-points) on 4 vCPUs.", "r²SCAN+SOC single point with band energies, 4 runs (12 atoms, 3×3×3 k-mesh): from 18 s (bands at 5 k-points) to 2.3 min (bands at 155 k-points) on 16 vCPUs (AMD EPYC), summing to 4.1 min.", "BoltzTraP2, band interpolation and Boltzmann transport (12 atoms, 20 bands, 212 irreducible k-points): 17 s on 4 vCPUs (AMD EPYC).", "BoltzTraP2, band interpolation and search for valleys (12 atoms, 20 bands, 212 irreducible k-points): 10 s on 4 vCPUs (AMD EPYC).", "Together these used 73 vCPU-minutes."]}}